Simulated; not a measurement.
{"formula": "PdGe", "space_group": "Pnma", "property": "Bader charges", "method": {"name": "r²SCAN, with Bader's analysis of the density", "program": "our DFT code", "known_error": "In our tests on over 100 crystals, our DFT code's and VASP's mean charges of an element differed by 0.01 e in the median, and by about 0.3 e at most, in perchlorates, where our DFT code's match a calculation with all the electrons."}, "notes": ["A Bader charge is not an oxidation state: in a salt it's usually smaller, and in an alloy it also counts how the atoms share the space.", "Our own script averages the atoms' charges, and gives any maximum of the density on a bond between two like atoms of a non-metal or metalloid to those atoms.", "Electrons between the atoms, as in an electride, count as an atom's unless the density has a maximum there."], "values": {"mean_charges_e": {"Pd": -0.36, "Ge": 0.36}, "mean_basin_volumes_Å3": {"Pd": 17.0, "Ge": 15.2}}, "structure": {"cell": {"a": 5.788, "b": 3.546, "c": 6.291}, "sites": [["Pd", "4c", 0.003, 0.25, 0.1913], ["Ge", "4c", 0.1857, 0.25, 0.5771]], "relaxed_in": "r²SCAN", "starting_structure": "a measured one from the Crystallography Open Database"}, "ground_state": {"method": "r²SCAN", "program": "our DFT code", "energy_above_hull_meV_per_atom": 0, "magnetic_order": "none"}, "run_times": {"this_property": ["Our DFT code, r²SCAN single point with Bader charges (8 atoms, 672 k-points): 25 s on 4 vCPUs (AMD EPYC)."]}}